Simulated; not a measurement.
{"formula": "Sr6Sc2Al4O15", "space_group": "C2", "property": "point defect", "of": {"defect": "Li on Sr's site", "site": ["Sr", "4c", 0.1736, 0.5268, 0.4983]}, "method": {"name": "DD-RSH-CAM supercell at one k-point, with the atoms held where r²SCAN left them after a search in PBEsol, and corrected for its size", "program": "VASP 6.6.1, with our DFT code for the band gap and the permittivities, and pydefect 0.10.1 for the correction", "known_error": "Four deep acceptors' levels were 0.4 to 1.2 eV deeper than measured."}, "notes": ["VASP then ran DD-RSH-CAM on four of the defect's structures and on the perfect cell, with the atoms held. Those are the states that were stable in r²SCAN or might become so, and the hybrid hasn't tested any other charge. The valence-band top is the perfect cell's highest level, moved by r²SCAN's step from its k-point to the true top, and the gap of 7.5 eV is DD-RSH-CAM's by our DFT code. DD-RSH-CAM's share of exact exchange falls from 100% at short range to 30% at long range, which is the inverse of the crystal's electronic permittivity, and is half way between at 0.3 Å.", "This Li has no valence electron left to give once the defect's charge is −1, so at +1 the further holes are on the host's atoms. Only the nearest neighbours are listed, so longer bonds may be left out.", "The remaining notes are on the crystal's structure and ground state.", "The gap in r²SCAN is typically 20 to 30% too narrow, by our tests."], "caution": "Some of these results are doubtful; see the notes after them.", "values": {"host_band_gap_eV": 7.46, "stable_charges": [1, 0, -1], "transition_levels": [{"charges": "+1/0", "above_valence_band_eV": 1.93, "below_conduction_band_eV": 5.53}, {"charges": "0/-1", "above_valence_band_eV": 2.2, "below_conduction_band_eV": 5.25}]}, "structure": {"cell": {"a": 17.215, "b": 5.626, "c": 7.559, "beta": 91.33}, "sites": [["Sr", "2a", 0, 0, 0], ["Sr", "2b", 0, 0.9401, 0.5], ["Sr", "4c", 0.1621, 0.5464, 0.9722], ["Sr", "4c", 0.1736, 0.5268, 0.4983], ["Sc", "4c", 0.1583, 0.0263, 0.2489], ["Al", "4c", 0.0153, 0.5007, 0.2283], ["Al", "4c", 0.1923, 0.0352, 0.7552], ["O", "2a", 0, 0.4846, 0], ["O", "4c", 0.0549, 0.2225, 0.2779], ["O", "4c", 0.0707, 0.6064, 0.6894], ["O", "4c", 0.0874, 0.7222, 0.2537], ["O", "4c", 0.1401, 0.03, 0.9535], ["O", "4c", 0.1616, 0.0296, 0.5303], ["O", "4c", 0.2383, 0.3012, 0.2278], ["O", "4c", 0.2472, 0.3006, 0.7664]], "relaxed_in": "r²SCAN", "starting_structure": "a guess, made by putting other elements into another crystal's structure, and relaxing or resizing it with learned potentials"}, "ground_state": {"method": "r²SCAN", "program": "our DFT code", "energy_above_hull_meV_per_atom": 0, "magnetic_order": "none"}, "notes_on_the_results": {"notes": ["Charges from +1 to −1 were calculated, in a supercell of 108 atoms whose images lie 11.7 Å apart. There, at one mean-value k-point, away from Γ, VASP relaxed twelve defect structures with PBEsol, and then, with r²SCAN, the best at each charge that the defect held. A relaxation stops, often at its first step in the second functional, once it is predicted to gain under 4 meV more in the first or 8 meV in the second, and that gain is counted. One that runs out of steps may have up to 50 meV left. The size correction (after Kumagai and Oba) uses a static permittivity of 13.2 to 18.2 by axis. Of three sites it is on the one that is lowest at a charge of −1, by 0.31 and 0.53 eV in PBEsol. Its other charges were started only there, and on another site its levels may differ. Of the four sites that Sr has, only three were calculated.", "As the Fermi level rises through the gap, the defect's charge goes from +1 to 0, then −1. (+1/0) lies 1.93 eV above the valence-band top and 5.53 eV below the conduction-band bottom. (0/−1) lies 2.20 eV above the valence-band top and 5.25 eV below the conduction-band bottom.", "Counting from the valence-band top, the study from r²SCAN's energies, in HSE06's gap of 5.8 eV, has (+1/0) unsettled at 0.33 eV; (0/−1) at 1.32 eV. That puts (0/−1) 4.45 eV below HSE06's conduction-band bottom. That study's energy at a charge of 0 isn't plain r²SCAN's, whose self-interaction tends to spread a carrier. The trapped hole's energy is taken from its orbital, as calculated in the same structure without that carrier.", "At a charge of −1, it has 3 O at 1.84 to 2.13 Å, where Sr had 7 O at 2.35 to 2.85 Å (of which 4 O are now 3.38 to 3.67 Å away), and lies 0.9 Å off the site. At a charge of 0, with one unpaired electron and 89% of the atoms' spin on one O, it has 3 O at 1.95 to 2.02 Å, where Sr had 7 O at 2.35 to 2.85 Å (of which 4 O are now 3.23 to 3.68 Å away), and lies 0.9 Å off the site. At a charge of +1, it has 4 O at 2.01 to 2.57 Å, where Sr had 7 O at 2.35 to 2.85 Å (of which 4 O are now 2.96 to 3.62 Å away), and lies 1.0 Å off the site, and one O atom has moved 2.0 Å off its site, and two O have formed a bond of 1.53 Å.", "At a charge of +1, DD-RSH-CAM leaves a force of 1.9 eV/Å, net of any in the perfect cell, on an atom, so that state might gain up to some tenths of an eV by relaxing. With self-interaction taken out, the study in r²SCAN traps a hole 1.32 eV from the valence-band top, at a charge of 0. Methods can differ by half an eV or more on such a carrier, even on one structure.", "In the study in r²SCAN, the last hole at a charge of +1 is bound hardly more deeply, if at all, than one that traps itself in the perfect crystal, which gains 0.85 eV with its self-interaction avoided. So it may belong or pass to the host, and that charge may not be stable. In our tests on nine oxides of Zn, Cd or main-group metals, DD-RSH-CAM's gap was always wider than the measured one, by 0.7 eV on average. So this gap may be too wide, and levels may lie nearer one edge or both than is given."]}, "run_times": {"this_property": ["Our DFT code, r²SCAN DFPT permittivity and Born charges with their ground state (27 atoms, 24 k-points, further k-points of its own for the field's response): 16 s on 16 vCPUs (AMD EPYC).", "Our DFT code, RPA@r²SCAN dielectric matrix at one q-point with its ground state (27 atoms, 3 k-points, 1,527 empty bands, 150 eV screening cutoff): 4.3 min on 16 vCPUs (Intel Xeon).", "Our DFT code, DD-RSH-CAM single point (27 atoms, 15 k-points): 3.4 min on 16 vCPUs (Intel Xeon).", "Our DFT code, DD-RSH-CAM's screened stand-in single point with band energies (27 atoms, 15 k-points, bands at 2 k-points): 93 s on 16 vCPUs (Intel Xeon).", "Our DFT code, r²SCAN single point (27 atoms, 24 k-points): 25 s on 4 vCPUs (Intel Xeon).", "Our DFT code, HSE06 single point with band energies (27 atoms, 15 k-points, bands at 2 k-points): 97 s on 16 vCPUs (Intel Xeon).", "Our DFT code, r²SCAN single point with band energies (27 atoms, 50 k-points, bands at 4 k-points): 13 s on 16 vCPUs (Intel Xeon).", "Our DFT code, r²SCAN DFPT Γ-point phonons, permittivity and Born charges with their ground state (27 atoms, 24 k-points, further k-points of its own for the field's response): 82 s on 16 vCPUs (Intel Xeon).", "pydefect, finite-size charge corrections, 23 runs: 2 to 4 s each on 4 vCPUs, summing to 59 s.", "Its runs, timed or not, include those on the perfect crystal, and the semilocal search for the defect's structures."]}}